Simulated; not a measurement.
{"formula": "K2Bi8S13", "space_group": "C2/m", "property": "electric field gradients and quadrupole couplings", "method": {"name": "r²SCAN+rVV10", "program": "dft", "known_error": "In our tests on 74 crystals, 83 quadrupole couplings of various elements lay typically 10% from the measured ones, and within 25% four times in five, though small ones can be far off."}, "notes": ["The gradients are for atoms at rest. Vzz is the tensor's principal value of largest size. A coupling is the size of eQVzz/h, for the isotope's tabulated quadrupole moment Q (Stone, IAEA, INDC(NDS)-0833, 2021, and for Bi arXiv:2503.19488). A site's number counts its element's sites in the structure's order. The gradients are calculated with harder PAW data than usual, which can change the gradients at elements other than Bi by about a tenth.", "Spin–orbit coupling is left out, which can move the gradients at and beside Bi. In our tests it moved some heavy elements' by next to nothing, and Bi's in Bi₂Se₃ by over half.", "The remaining notes are on the crystal's structure and ground state.", "Without spin–orbit coupling, the gap in r²SCAN+rVV10 of a compound of Pb, Bi or Po can be far wider than the real one, as it is in PbTe and Bi₂Te₃.", "With spin–orbit coupling a gap in r²SCAN+rVV10 is usually too narrow, so it needn't be nearer the real one than the gap without."], "caution": "Some of these results are doubtful; see the notes after them.", "structure": {"cell": {"a": 26.246, "b": 4.024, "c": 11.658, "beta": 92.03}, "sites": [["K", "4i", 0.4118, 0, 0.4487], ["Bi", "4i", 0.0767, 0, 0.2084], ["Bi", "4i", 0.1884, 0, 0.9524], ["Bi", "4i", 0.2801, 0, 0.6351], ["Bi", "4i", 0.4426, 0, 0.1225], ["S", "2a", 0, 0, 0], ["S", "4i", 0.1084, 0, 0.7718], ["S", "4i", 0.142, 0, 0.3813], ["S", "4i", 0.2542, 0, 0.1399], ["S", "4i", 0.2903, 0, 0.415], ["S", "4i", 0.3705, 0, 0.932], ["S", "4i", 0.48, 0, 0.6979]], "relaxed_in": "r²SCAN+rVV10", "starting_structure": "a guess, made by putting other elements into another crystal's structure, and relaxing or resizing it with learned potentials"}, "values": {"sites": {"K": {"Vzz_1e21_V_per_m2": 1.14, "asymmetry": 0.82, "isotope": "39K", "quadrupole_coupling_size_MHz": 1.66, "highest_NQR_line_MHz": 0.921}, "Bi1": {"Vzz_1e21_V_per_m2": -25.9, "asymmetry": 0.0, "Vzz_axis": "towards a neighbouring S", "isotope": "209Bi", "quadrupole_coupling_size_MHz": 264, "highest_NQR_line_MHz": 44.1}, "Bi2": {"Vzz_1e21_V_per_m2": -7.03, "asymmetry": 0.83, "Vzz_axis": "at 29° to its shortest bond (to S)", "isotope": "209Bi", "quadrupole_coupling_size_MHz": 71.7, "highest_NQR_line_MHz": 11.3}, "Bi3": {"Vzz_1e21_V_per_m2": -37.6, "asymmetry": 0.06, "Vzz_axis": "along c (towards a neighbouring S)", "isotope": "209Bi", "quadrupole_coupling_size_MHz": 384, "highest_NQR_line_MHz": 64.0}, "Bi4": {"Vzz_1e21_V_per_m2": 8.5, "asymmetry": 0.03, "Vzz_axis": "towards a neighbouring S", "isotope": "209Bi", "quadrupole_coupling_size_MHz": 86.7, "highest_NQR_line_MHz": 14.4}, "S1": {"Vzz_1e21_V_per_m2": -3.93, "asymmetry": 0.55, "isotope": "33S", "quadrupole_coupling_size_MHz": 6.59, "highest_NQR_line_MHz": 3.46}, "S2": {"Vzz_1e21_V_per_m2": -3.85, "asymmetry": 0.82, "isotope": "33S", "quadrupole_coupling_size_MHz": 6.46, "highest_NQR_line_MHz": 3.57}, "S3": {"Vzz_1e21_V_per_m2": 7.66, "asymmetry": 0.35, "isotope": "33S", "quadrupole_coupling_size_MHz": 12.9, "highest_NQR_line_MHz": 6.56}, "S4": {"Vzz_1e21_V_per_m2": 1.41, "asymmetry": 0.39, "isotope": "33S", "quadrupole_coupling_size_MHz": 2.36, "highest_NQR_line_MHz": 1.21}, "S5": {"Vzz_1e21_V_per_m2": 6.66, "asymmetry": 0.49, "isotope": "33S", "quadrupole_coupling_size_MHz": 11.2, "highest_NQR_line_MHz": 5.81}, "S6": {"Vzz_1e21_V_per_m2": -2.97, "asymmetry": 0.93, "isotope": "33S", "quadrupole_coupling_size_MHz": 4.99, "highest_NQR_line_MHz": 2.83}, "S7": {"Vzz_1e21_V_per_m2": -2.99, "asymmetry": 0.54, "isotope": "33S", "quadrupole_coupling_size_MHz": 5.02, "highest_NQR_line_MHz": 2.63}}}, "ground_state": {"method": "r²SCAN+rVV10", "program": "dft", "energy_above_hull_meV_per_atom": 0, "magnetic_order": "none"}, "notes_on_the_results": {"notes": ["By Löwdin's projections, Bi1's p orbital along the axis of Vzz holds 0.77 electrons, and the two across it 0.71 each on average; Bi3's p orbital along the axis of Vzz holds 0.80 electrons, and the two across it 0.70 each on average; Bi4's p orbital along the axis of Vzz holds 0.72 electrons, and the two across it 0.73 each on average. These counts move charge from anions to cations, so they compare only between sites with like neighbours, and to about 0.03 electron. In our tests an imbalance of under 0.2 electron followed the gradient poorly.", "Where the asymmetry is near 1, Vzz's sign and axis say little."]}, "run_times": {"this_property": ["r²SCAN+rVV10 single point with electric field gradients (23 atoms, 80 k-points, 800 eV cutoff): 73 s on 16 vCPUs (Intel Xeon).", "r²SCAN+rVV10 single point (23 atoms, 80 k-points): 48 s on 16 vCPUs (Intel Xeon).", "Together these used 32 vCPU-minutes."]}}